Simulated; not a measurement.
{"formula": "CeRu2Si2", "space_group": "I4/mmm", "property": "relaxed structure and ground state", "method": {"name": "optB88-vdW", "program": "VASP 6.6.1", "in_general": "The crystal is relaxed with density functional theory in VASP, a plane-wave PAW code, using optB88-vdW, a nonlocal van der Waals functional, with spin. DFT starts from a learned potential's guess (PET-MAD or PET-OMat) where that lies near the starting structure, and from the starting structure too where the guess goes far. A few collinear magnetic orders are tried wherever a moment survives, and the relaxation keeps the starting symmetry unless such an order lowers it. All this is at 0 K, for perfectly ordered crystals, without zero-point energy, spin–orbit coupling or a Hubbard U. VASP gives the energies, forces and stresses, and our own optimiser moves the atoms and the cell, with the stress corrected for the finite cutoff."}, "notes": ["Ce's 4f electrons are in the valence. Functionals often place such levels poorly, and we haven't tested optB88-vdW on them."], "values": {"volume_Å3_per_atom": 17.2, "density_g_per_cm3": 7.69, "formation_energy_eV_per_atom": -0.806, "band_gap_eV": 0.0, "magnetic_order": "none"}, "structure": {"cell": {"a": 4.211, "c": 9.702}, "sites": [["Ce", "2a", 0, 0, 0], ["Ru", "4d", 0, 0.5, 0.25], ["Si", "4e", 0, 0, 0.3675]], "relaxed_in": "optB88-vdW", "starting_structure": "a measured one from the Crystallography Open Database", "before_relaxation": {"space_group": "I4/mmm", "cell": {"a": 4.185, "c": 9.794}, "sites": [["Ce", "2a", 0, 0, 0], ["Ru", "4d", 0, 0.5, 0.25], ["Si", "4e", 0, 0, 0.3684]]}}, "measured": ["Measured at an unlisted temperature: a = 4.185 Å and c = 9.794 Å (Lejay et al., Journal of Crystal Growth 130, 238, 1993; COD 1527725). The relaxed volume is 0.3% larger. In the measured cell, the relaxed fractional coordinates put every atom within 0.01 Å of its measured place."], "notes_on_the_results": {"notes": ["Relaxed CeRu₂Si₂: space group I4/mmm, 5 atoms in the primitive cell, 17.20 Å³ per atom, 7.69 g/cm³", "Neighbours: Ce has 8 Ru at 3.21 Å and 8 Si at 3.24 Å [2 more Si at 3.57 Å]. Ru has 4 Si at 2.39 Å, 4 Ru at 2.98 Å and 4 Ce at 3.21 Å. Si has 4 Ru at 2.39 Å, 1 Si at 2.57 Å and 4 Ce at 3.24 Å [1 more Ce at 3.57 Å].", "Formation energy: −0.806 eV per atom, from fcc Ce (space group Fm-3m), hcp Ru (space group P6_3/mmc) and Si (space group Fd-3m).", "Magnetism: no moments. No lower state came from starting with parallel or opposed spins.", "Band gap (optB88-vdW): none, so it is a metal. The density of states at the Fermi level, averaged over about 0.1 eV, is 1.26 per eV per atom."]}, "run_times": {"this_calculation": ["VASP, optB88-vdW single point, 9 runs: from 53 s (5 atoms, 256 k-points, light settings) to 4.5 min (10 atoms, 128 k-points, spin-polarised, light settings) on 16 vCPUs, summing to 24 min.", "The learned potential PET-OMat, finite-difference Hessian to precondition DFT's relaxation (5 atoms): 11 s on 4 vCPUs (AMD EPYC).", "VASP, optB88-vdW relaxation (5 atoms, 245 k-points, 4 steps): 2.2 min on 16 vCPUs (Intel Xeon).", "VASP, optB88-vdW single point with band energies (5 atoms, 512 k-points, bands at 153 k-points): 2.1 min on 16 vCPUs (AMD EPYC).", "Together these used 7.4 vCPU-hours."]}}